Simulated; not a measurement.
{"reaction": "[Zn(H₂O)₆]²⁺ + C₄H₄O₆²⁻ ⇌ [Zn(C₄H₄O₆)(H₂O)₅] + H₂O", "what": "Binding of C₄H₄O₆²⁻, to give Zn(II) with 1 × L-tartrate, at a net charge of 0", "ligand": {"name": "L-tartrate", "as_a_neutral_molecule": "C₄H₆O₆", "SMILES_without_its_movable_protons,_and_with_its_donors_numbered": "[O-:2]C(=[O:3])[C@H]([O-:1])[C@@H]([O-:6])C([O-:4])=[O:5]"}, "about": "An equilibrium in water at 25 °C and infinite dilution, of the sort that decides what wet etches, cleans and polishes dissolve and keep in solution. A complex here has one central atom, and is given in its lowest form found, with whatever number of bound waters that has. Ions and ligands are crossed to fill series, so many of these species would really precipitate, polymerise or react further, or form too slowly to be seen, and none of that is considered.", "series": ["Binding of C₄H₄O₆²⁻, to give M(II) with 1 × L-tartrate, at a net charge of 0", "Binding of L, with a charge of −2, to give Zn(II) with 1 × L, at a net charge of 0", "Binding of C₄H₄O₆²⁻, to give Zn(II) with n × L-tartrate, at a net charge of +2 − 2n"], "method": {"solvent": "There are two models of the water, both inside a continuum. The fuller one gives each solute 12 explicit outer waters, beyond any that are bound to its centre. The other has no outer waters. The continuum has no hydrogen bonds, and hydrates small or highly charged ions too weakly, so without outer waters a reaction that neutralises charge is often too favourable by many powers of ten.", "structures": "The learned potential OrbMol-v2, with a cheap continuum and corrections from DFT, searched the number of bound waters, the donors, the protons' places, the shape and the conformation. The lowest forms were then relaxed in B3LYP-D4 by PySCF, in C-PCM water with SMD's radii, with def2-SVP on H to F, def2-TZVP on heavier atoms (less the main groups' f functions), and diffuse functions on N, chalcogens and halogens. They were ranked by their free energy in ωB97M-V, the main method, less 8 kJ/mol for each bound water, which is our estimate of its gain from outer waters. The lowest was given outer waters, as were any close second and any likely form with one or two more bound waters, which may last only among outer ones. The lowest of those was then taken, by that method and the potential's vibrations, or by DFT's own where those were in doubt. It's used in every method. The model with no outer waters uses the form from which that cluster was begun, which needn't be its own lowest. Except under its clusters, a species is described below as it is with no outer waters.", "outer_waters": "The learned potential searched about 250 arrangements of the outer waters on that form, and B3LYP-D4 relaxed the whole of the likeliest cluster in which the solute keeps its protons and ligands. Its vibrations are from one-sided differences of DFT's forces, less the potential's estimate of their anharmonic error. A solute X has the chemical potential of X(H₂O)₁₂, less that of (H₂O)₁₂ at a twelfth of the liquid's concentration. One minimum so stands for the liquid's many arrangements. Bound waters may come off as it relaxes, which leaves more than 12 outer ones, and those further ones are subtracted at water's own chemical potential. The solute's conformation isn't searched again among the waters, so it may keep an inner hydrogen bond that they would really open. A free ligand, or an ion with only water's ligands, usually has the mean of two or three independent searches. Any CCSD(T) value with outer waters is ωB97M-V's, plus what CCSD(T) changes in the reaction without them, in which each proton is for this counted as H₃O⁺ less H₂O. There is none if a species has another form among the waters.", "free_energies": "All methods share the terms for nuclear motion: a rigid rotor with B3LYP-D4's unscaled harmonic vibrations, from differences of its forces, with Grimme's free-rotor entropy for modes under about 100 cm⁻¹. Small imaginary wavenumbers, which waters' nearly free turns often give, count as real. The terms include the spin's multiplicity and the symmetry number, which for a complex and its clusters is that of its donors on the nearest ideal polyhedron, halved if it's chiral and its ligand isn't. A linear complex has the whole molecule's, if that is larger. Other forms, conformers and orbital degeneracy aren't counted. Solutes are at 1 mol/L, and water is the pure liquid.", "energies": "Final energies are single points by PySCF, in the def2-TZVPD basis with density fitting, in SMD's continuum of water at 25 °C, with SMD18's radii for Br and I and at least 2 Å for each metal. Elements past Kr have def2's scalar-relativistic core potentials, and there is no other relativity, no spin–orbit coupling and no counterpoise correction. The second continuum is C-PCM, with 1.2 times the van der Waals radii (1.32 Å for H, and at least 2.4 Å for metals) and no surface tensions. The values in a vacuum are on the same structures. There most ions with two or more negative charges don't bind their last electrons, which only the basis holds in.", "water": "With outer waters, a water molecule's chemical potential is the step from (H₂O)₁₂ to (H₂O)₁₃, by the means of about 16 searches of each. Without them, it's that of one molecule in the continuum, at 55.34 mol/L.", "properties": "Charges, spins and Wiberg's bond orders are of ωB97M-V's orbitals in SMD, in intrinsic atomic orbitals that are built on the free atoms' Hartree–Fock orbitals. The frontier levels are that calculation's too, where the lowest empty one is often a diffuse state, and the dipole is about the centre of mass.", "tests": "Of 464 species that were searched again with twice the starts, 13 came out over 14 kJ/mol lower with outer waters, which is 2.5 powers of ten in a constant, and 13 as much higher. The largest fall was 25 kJ/mol. Of 925 searches of outer waters on ions that had several, 1 ended over 25 kJ/mol above their middle one, or the lower of two. Such a stray is left out, but wouldn't be noticed in a complex with a ligand, which nearly always has only one. In 189 reactions with no outer waters, ωB97M-V/def2-QZVPPD was 2.9 kJ/mol from the main method on average (4.2% of their free energies' mean size). In 189 reactions with no outer waters, ωB97M-V by Psi4 was 0.9 kJ/mol from the main method on average (1.3% of their free energies' mean size).", "runs": "The runs below include those on rival forms, whose warnings needn't apply to the forms that are used."}, "results": [{"model": "with 12 outer waters", "equation": "[Zn(H₂O)₆]²⁺ + C₄H₄O₆²⁻ ⇌ [Zn(C₄H₄O₆)(H₂O)₅] + H₂O", "known_error": "Against 553 binding constants that were measured, or follow from measured constants, ωB97M-V's values with 12 outer waters were 2.5 powers of ten off on average (50% of their mean size), with a mean error of +1.8. The other methods' average misses were: PBE0-D3(BJ) 3.3, r²SCAN-D4 2.9, CCSD(T) 2.5 (on 131). Between like-charged cases that differ only in the ion or the ligand, the 2741 changes were off by 67% of their measured mean size, and 92% of the 1754 of a power of ten or more had the right sign. Within one oxidation state, the 2708 changes were off by 67% of their measured mean size, and 92% of the 1736 of a power of ten or more had the right sign. The check of ωB97M-V, whose marks were 2 powers of ten, 50% and 85%, was missed. For the 80 with a ligand that we class, like this one, as binding by three or more donors, the mean error was +6.2, with a standard deviation of 4.0. For the 77 with this case's charges, the mean error was +2.1, with a standard deviation of 2.1. For the 45 with this ion, the mean error was +2.7, with a standard deviation of 2.1. For the 13 with this ligand, the mean error was +1.7, with a standard deviation of 2.1.", "scatter": "Independent searches of one solute's outer waters scatter by about 6 kJ/mol, which here is a standard deviation of about 1.3 in the value.", "log₁₀ K of binding": {"ωB97M-V": 6.2, "PBE0-D3(BJ)": 6.5, "r²SCAN-D4": 6.6}, "agreement": "The 3 methods agree in sign, and span 0.4, or 6% of ωB97M-V's value. They share the structures and the model of the water, whose errors aren't in that spread."}, {"model": "with no outer waters", "equation": "[Zn(H₂O)₆]²⁺ + C₄H₄O₆²⁻ ⇌ [Zn(C₄H₄O₆)(H₂O)₅] + H₂O", "known_error": "Against 553 binding constants that were measured, or follow from measured constants, ωB97M-V's values with no outer waters were 9.3 powers of ten off on average (185% of their mean size), with a mean error of +9.3. The other methods' average misses were: PBE0-D3(BJ) 10.0, r²SCAN-D4 10.1, LC-ωPBE-D3(BJ) 10.4, CCSD(T) 9.1 (on 188). Between like-charged cases that differ only in the ion or the ligand, the 2741 changes were off by 121% of their measured mean size, and 93% of the 1754 of a power of ten or more had the right sign. Within one oxidation state, the 2708 changes were off by 120% of their measured mean size, and 93% of the 1736 of a power of ten or more had the right sign. The check of ωB97M-V, whose marks were 2 powers of ten, 50% and 85%, was missed. For the 80 with a ligand that we class, like this one, as binding by three or more donors, the mean error was +16.8, with a standard deviation of 9.9. For the 77 with this case's charges, the mean error was +10.2, with a standard deviation of 3.4. For the 45 with this ion, the mean error was +8.0, with a standard deviation of 5.3. For the 13 with this ligand, the mean error was +6.7, with a standard deviation of 3.4.", "log₁₀ K of binding": {"ωB97M-V": 8.5, "PBE0-D3(BJ)": 8.8, "r²SCAN-D4": 9.6, "LC-ωPBE-D3(BJ)": 7.8}, "agreement": "The 4 methods agree in sign, and span 1.8, or 21% of ωB97M-V's value. They share the structures and the model of the water, whose errors aren't in that spread.", "in_another_continuum": {"ωB97M-V in C-PCM": 14.7}}], "free_energy's_parts_kJ_per_mol": {"ωB97M-V energy in a vacuum": -1526.6, "ωB97M-V SMD solvation": 1438.1, "B3LYP-D4 nuclear motion, with spin and symmetry": 39.9, "total with no outer waters": -48.6, "ωB97M-V change to the model with outer waters": 13.3, "total with 12 outer waters": -35.3}, "species": [{"species": "[Zn(H₂O)₆]²⁺", "spin": "singlet", "coordination_number": 6, "shape": "octahedral", "bonds_to_the_centre": [{"donor": "H₂O", "B3LYP-D4_lengths_Å": [2.12, 2.12, 2.121, 2.125, 2.128, 2.128], "ωB97M-V_bond_orders": [0.11, 0.11, 0.11, 0.11, 0.11, 0.11]}], "ωB97M-V_charges_e": {"Zn": 1.58, "H₂O, on average": 0.07}, "most_positive_proton": {"on": "O", "ωB97M-V_charge_e": 0.436, "B3LYP-D4_bond_length_Å": 0.971}, "ωB97M-V_levels_eV": {"highest filled": -12.048, "lowest empty": 0.319}, "ωB97M-V_dipole_D": 6.14, "ωB97M-V_SMD_solvation_energy_kJ_per_mol": -912.2, "B3LYP-D4_zero_point_energy_kJ_per_mol": 382.4, "B3LYP-D4_symmetric_stretch_of_the_bonds_to_the_centre_cm⁻¹": 347, "symmetry_number": 24, "searched": {"relaxations by the learned potential": 264, "constitutions ranked by DFT": 9, "forms that DFT began to relax": 6}, "other_forms": [{"form": "[Zn(H₂O)₅]²⁺", "spin": "singlet", "shape": "trigonal bipyramidal", "donors": {"H₂O": 5}, "free_energy_above_it_with_no_outer_waters_kJ_per_mol": {"ωB97M-V": 15.4, "PBE0-D3(BJ)": 12.4, "r²SCAN-D4": 18.5, "LC-ωPBE-D3(BJ)": 10.0}}], "its_clusters_with_outer_waters": [{"hydrogen_bonds_given_to_the_outer_waters": 12, "hydrogen_bonds_taken_from_them": 5, "ωB97M-V_charge_on_them_e": 0.56, "B3LYP-D4_bonds_to_the_centre_Å": {"H₂O": [2.102, 2.126, 2.15, 2.161, 2.169, 2.171]}, "ωB97M-V_chemical_potential_less_that_with_no_outer_waters_kJ_per_mol": -14.2}, {"hydrogen_bonds_given_to_the_outer_waters": 12, "hydrogen_bonds_taken_from_them": 5, "ωB97M-V_charge_on_them_e": 0.54, "B3LYP-D4_bonds_to_the_centre_Å": {"H₂O": [2.125, 2.137, 2.139, 2.141, 2.162, 2.184]}, "ωB97M-V_chemical_potential_less_that_with_no_outer_waters_kJ_per_mol": -15.3}, {"hydrogen_bonds_given_to_the_outer_waters": 11, "hydrogen_bonds_taken_from_them": 4, "ωB97M-V_charge_on_them_e": 0.56, "B3LYP-D4_bonds_to_the_centre_Å": {"H₂O": [2.119, 2.123, 2.126, 2.138, 2.162, 2.198]}, "ωB97M-V_chemical_potential_less_that_with_no_outer_waters_kJ_per_mol": -17.9}]}, {"species": "C₄H₄O₆²⁻", "spin": "singlet", "the_ligands'_movable_protons_are_on": {"alcohol O": 2}, "most_positive_proton": {"on": "O", "ωB97M-V_charge_e": 0.388, "B3LYP-D4_bond_length_Å": 0.979}, "ωB97M-V_most_negative_donor's_charge_e": -0.76, "ωB97M-V_levels_eV": {"highest filled": -9.441, "lowest empty": 1.04}, "ωB97M-V_dipole_D": 1.06, "ωB97M-V_SMD_solvation_energy_kJ_per_mol": -818.2, "B3LYP-D4_zero_point_energy_kJ_per_mol": 233.3, "symmetry_number": 2, "searched": {"relaxations by the learned potential": 220, "constitutions ranked by DFT": 2, "forms that DFT began to relax": 2}, "its_clusters_with_outer_waters": [{"hydrogen_bonds_given_to_the_outer_waters": 0, "hydrogen_bonds_taken_from_them": 10, "ωB97M-V_charge_on_them_e": -0.6, "ωB97M-V_chemical_potential_less_that_with_no_outer_waters_kJ_per_mol": -13.2}, {"hydrogen_bonds_given_to_the_outer_waters": 0, "hydrogen_bonds_taken_from_them": 9, "ωB97M-V_charge_on_them_e": -0.59, "ωB97M-V_chemical_potential_less_that_with_no_outer_waters_kJ_per_mol": -13.2}, {"hydrogen_bonds_given_to_the_outer_waters": 0, "hydrogen_bonds_taken_from_them": 9, "ωB97M-V_charge_on_them_e": -0.6, "ωB97M-V_chemical_potential_less_that_with_no_outer_waters_kJ_per_mol": -10.6}]}, {"species": "[Zn(C₄H₄O₆)(H₂O)₅]", "spin": "singlet", "coordination_number": 6, "shape": "octahedral", "opposite_each_other": ["H₂O and H₂O", "H₂O and H₂O", "H₂O and carboxyl O of C₄H₄O₆"], "bonds_to_the_centre": [{"donor": "carboxyl O of C₄H₄O₆", "B3LYP-D4_lengths_Å": [2.078], "ωB97M-V_bond_orders": [0.13]}, {"donor": "H₂O", "B3LYP-D4_lengths_Å": [2.119, 2.139, 2.143, 2.15, 2.15], "ωB97M-V_bond_orders": [0.12, 0.11, 0.11, 0.1, 0.1]}], "ωB97M-V_charges_e": {"Zn": 1.56, "C₄H₄O₆": -1.65, "H₂O, on average": 0.02}, "the_ligands'_movable_protons_are_on": {"alcohol O": 2}, "most_positive_proton": {"on": "O", "ωB97M-V_charge_e": 0.433, "B3LYP-D4_bond_length_Å": 0.971}, "ωB97M-V_levels_eV": {"highest filled": -9.807, "lowest empty": 0.432}, "ωB97M-V_dipole_D": 23.06, "ωB97M-V_SMD_solvation_energy_kJ_per_mol": -261.5, "B3LYP-D4_zero_point_energy_kJ_per_mol": 564.7, "symmetry_number": 4, "searched": {"relaxations by the learned potential": 792, "constitutions ranked by DFT": 91, "forms that DFT began to relax": 17}, "other_forms": [{"form": "[Zn(C₄H₄O₆)(H₂O)₃]", "spin": "singlet", "shape": "octahedral", "donors": {"carboxyl O of C₄H₄O₆": 2, "alcohol OH of C₄H₄O₆": 1, "H₂O": 3}, "the_ligands'_movable_protons_are_on": {"alcohol O, bound to the centre": 1, "alcohol O": 1}, "free_energy_above_it_with_no_outer_waters_kJ_per_mol": {"ωB97M-V": -7.2, "PBE0-D3(BJ)": -4.8, "r²SCAN-D4": 2.0, "LC-ωPBE-D3(BJ)": -15.6}}, {"form": "[Zn(C₄H₄O₆)(H₂O)₄]", "spin": "singlet", "shape": "octahedral", "donors": {"carboxyl O of C₄H₄O₆": 2, "H₂O": 4}, "the_ligands'_movable_protons_are_on": {"alcohol O": 2}, "free_energy_above_it_with_no_outer_waters_kJ_per_mol": {"ωB97M-V": 1.0, "PBE0-D3(BJ)": 4.0, "r²SCAN-D4": 4.3, "LC-ωPBE-D3(BJ)": 0.3}}], "B3LYP-D4_harmonic_wavenumbers_cm⁻¹": "41 65 68 79 87 106 107 115 121 125 130 137 140 147 155 182 192 203 227 239 251 279 301 303 312 324 335 361 365 379 396 406 414 417 422 436 545 546 548 560 572 580 595 627 675 771 832 849 850 880 917 965 1045 1089 1122 1182 1240 1308 1333 1349 1352 1445 1468 1573 1575 1580 1584 1607 1614 1621 3019 3038 3224 3230 3298 3606 3663 3751 3753 3800 3802 3802 3828 3828", "B3LYP-D4_atoms_Å": "Zn 0.000 0.000 0.000; O -1.494 1.444 0.021; C -1.785 2.177 -0.972; O -1.706 1.840 -2.177; C -2.281 3.595 -0.657; O -2.264 4.392 -1.826; C -1.497 4.286 0.489; O -2.168 4.122 1.724; C -0.046 3.782 0.606; O 0.330 3.400 1.749; O 0.649 3.765 -0.443; H -3.318 3.485 -0.289; H -1.454 5.358 0.226; O -0.706 -0.623 -1.920; O -1.301 -1.432 0.938; O 1.478 1.259 -0.909; O 0.593 0.714 1.905; O 1.508 -1.532 -0.024; H -2.140 3.775 -2.571; H -1.491 3.766 2.333; H -0.003 -0.844 -2.552; H -1.109 0.232 -2.235; H -1.356 -2.282 0.472; H -1.055 -1.657 1.850; H 1.515 1.146 -1.871; H 1.262 2.221 -0.762; H 1.504 0.472 2.134; H 0.569 1.708 1.908; H 1.455 -2.168 0.707; H 2.415 -1.185 0.002", "forms_compared_with_outer_waters": {"about": "Each is from its own search, and as DFT left it. Their free energies are by ωB97M-V and the learned potential's vibrations, and are unsure by about 10 kJ/mol. ", "forms": [{"form": "[Zn(C₄H₄O₆)(H₂O)₅]", "spin": "singlet", "shape": "octahedral", "donors": {"carboxyl O of C₄H₄O₆": 1, "H₂O": 5}, "the_ligands'_movable_protons_are_on": {"alcohol O": 2}, "free_energy_kJ_per_mol": 0}, {"form": "[Zn(C₄H₄O₆)(H₂O)₃]", "spin": "singlet", "shape": "octahedral", "donors": {"carboxyl O of C₄H₄O₆": 2, "alcohol OH of C₄H₄O₆": 1, "H₂O": 3}, "the_ligands'_movable_protons_are_on": {"alcohol O, bound to the centre": 1, "alcohol O": 1}, "free_energy_kJ_per_mol": 8}]}, "its_clusters_with_outer_waters": [{"hydrogen_bonds_given_to_the_outer_waters": 7, "hydrogen_bonds_taken_from_them": 7, "ωB97M-V_charge_on_them_e": 0.07, "B3LYP-D4_bonds_to_the_centre_Å": {"carboxyl O of C₄H₄O₆": [2.147], "H₂O": [2.094, 2.108, 2.115, 2.14, 2.204]}, "ωB97M-V_chemical_potential_less_that_with_no_outer_waters_kJ_per_mol": -23.9}], "the_first_cluster's_B3LYP-D4_atoms_Å": "Zn 0.000 0.000 0.000; O -1.561 1.470 -0.111; C -1.824 2.188 -1.118; O -1.678 1.842 -2.316; C -2.389 3.589 -0.849; O -2.190 4.419 -1.982; C -1.852 4.282 0.427; O -2.727 4.045 1.512; C -0.419 3.873 0.806; O -0.239 3.468 1.989; O 0.480 3.958 -0.069; H -3.473 3.448 -0.676; H -1.825 5.362 0.196; O -0.441 -0.618 -2.001; O -1.527 -1.268 0.730; O 1.401 1.513 -0.777; O 0.341 0.734 1.946; O 1.569 -1.386 0.032; H -2.039 3.823 -2.740; H -2.159 3.722 2.238; H 0.366 -0.604 -2.581; H -1.001 0.131 -2.315; H -1.346 -2.190 1.027; H -2.055 -0.805 1.417; H 1.305 1.653 -1.749; H 1.174 2.399 -0.401; H 1.282 0.680 2.238; H 0.109 1.687 2.008; H 1.593 -2.034 0.791; H 2.435 -0.924 0.050; O 1.766 -0.391 -3.566; H 1.682 -0.786 -4.447; H 1.622 0.571 -3.698; O 2.962 0.769 2.774; H 2.857 1.746 2.890; H 3.380 0.648 1.892; O -4.267 6.231 -2.332; H -3.532 5.581 -2.258; H -4.573 6.152 -3.248; O 0.878 2.224 -3.423; H -0.067 2.096 -3.201; H 1.031 3.184 -3.242; O 1.867 -1.392 4.166; H 2.271 -0.610 3.726; H 1.023 -1.068 4.513; O 2.381 3.449 2.903; H 2.360 3.854 3.783; H 1.448 3.486 2.579; O 1.598 -3.146 2.037; H 1.576 -2.579 2.843; H 0.689 -3.485 1.889; O -0.870 -3.893 1.011; H -0.819 -3.859 0.022; H -1.540 -4.559 1.226; O -2.956 0.650 2.132; H -2.532 1.174 1.418; H -2.544 0.967 2.949; O 1.047 4.838 -2.578; H 0.718 4.603 -1.676; H 0.323 5.339 -2.983; O -0.679 -3.429 -1.680; H -1.400 -3.781 -2.223; H -0.716 -2.456 -1.808; O 3.685 0.395 0.135; H 3.004 0.959 -0.305; H 4.495 0.468 -0.392"}], "run_times": ["a search by a learned potential (OrbMol-v2, with a cheap continuum), with single points by B3LYP-D4 in C-PCM water in PySCF, 2 runs (3 to 22 atoms): 18 to 226 s each on 8 vCPUs (AMD EPYC).", "relaxation of the likeliest forms by B3LYP-D4 in C-PCM water, in PySCF, 2 runs (14 to 19 atoms): 79 to 412 s each on 8 vCPUs (AMD EPYC).", "a search by a learned potential (OrbMol-v2, with a cheap continuum), with single points and forces by B3LYP-D4 in C-PCM water in PySCF (19 atoms): 164 s on 8 vCPUs (AMD EPYC).", "relaxation of the likeliest forms by B3LYP-D4 in C-PCM water, in PySCF (3 atoms): 17 s on 4 vCPUs (AMD EPYC).", "vibrations by B3LYP-D4 in C-PCM water, in PySCF (3 atoms): 5 s on 4 vCPUs (AMD EPYC).", "def2-TZVPD single points in PySCF, in four functionals in SMD water, and in ωB97M-V also in C-PCM and a vacuum, 6 runs (3 to 21 atoms): 11 to 712 s each on 4 vCPUs (AMD EPYC).", "vibrations by B3LYP-D4 in C-PCM water, in PySCF, 6 runs (14 to 30 atoms): 124 to 2,134 s each on 16 vCPUs (AMD EPYC, Intel Xeon).", "a search of outer waters by a learned potential (OrbMol-v2, with a cheap continuum), 8 runs (50 to 66 atoms): 738 to 1,339 s each on 32 vCPUs (AMD EPYC, Intel Xeon).", "relaxation with outer waters by B3LYP-D4 in C-PCM water, in PySCF, 6 runs (50 to 55 atoms): 706 to 1,165 s each on 16 vCPUs (AMD EPYC).", "vibrations with outer waters by B3LYP-D4 in C-PCM water, in PySCF, 16 runs (50 to 66 atoms): 1,319 to 5,069 s each on 32 vCPUs (AMD EPYC, Intel Xeon).", "def2-TZVPD single points in PySCF, in three functionals in SMD water, 6 runs (50 to 55 atoms): 1,024 to 1,275 s each on 16 vCPUs (AMD EPYC, Intel Xeon).", "a search by a learned potential (OrbMol-v2, with a cheap continuum), with single points by B3LYP-D4 in C-PCM water in PySCF, 2 runs (14 to 27 atoms): 129 to 609 s each on 16 vCPUs (AMD EPYC).", "relaxation of the likeliest forms by B3LYP-D4 in C-PCM water, in PySCF, 3 runs (27 to 30 atoms): 298 to 1,043 s each on 16 vCPUs (AMD EPYC).", "a search by a learned potential (OrbMol-v2, with a cheap continuum), with single points and forces by B3LYP-D4 in C-PCM water in PySCF, 2 runs (27 to 30 atoms): 900 to 902 s each on 16 vCPUs (AMD EPYC).", "def2-TZVPD single points in PySCF, in four functionals in SMD water, and in ωB97M-V also in C-PCM and a vacuum, 8 runs (24 to 30 atoms): 583 to 1,347 s each on 8 vCPUs (AMD EPYC, Intel Xeon).", "relaxation with outer waters by B3LYP-D4 in C-PCM water, in PySCF, 2 runs (60 to 66 atoms): 997 to 1,003 s each on 32 vCPUs (AMD EPYC).", "def2-TZVPD single points in PySCF, in three functionals in SMD water, 2 runs (60 to 66 atoms): 1,398 to 1,401 s each on 32 vCPUs (AMD EPYC, Intel Xeon)."]}